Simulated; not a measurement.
{"step": "NH2NH* → NH2* + NH*", "face": "Mo(321)", "about": "Part of a network of reactions for the thermal atomic layer deposition of Mo on itself. The slab was cut from the crystal at rev-vdW-DF2's lattice (a = 3.149 Å), and is 8.2 Å thick, with its lowest 45% of atoms held. It has narrow (110) terraces, between close-packed steps. In rev-vdW-DF2's tests of this slab with Cl, CO and an adatom, a finer k-mesh than the energies' moved an energy of adsorption by up to 0.02 eV (0.9%), a wider cell (where the site was the same) by 0.010 eV (0.5%), and more held layers by 0.007 eV (0.4%), where the percentages are of those energies' mean size.", "method": "Plane-wave PAW DFT in our DFT code. rev-vdW-DF2 made the structures and vibrations, from starts that learned potentials proposed, and r²SCAN+rVV10, optB88-vdW and RPBE are single points on those structures. optB88-vdW is close kin to rev-vdW-DF2, so their agreement shows little, and RPBE has no dispersion, so it binds large fragments too weakly. A star marks what is adsorbed. Each fragment is alone in its cell on a clean face, where a film that grows is crowded and rough. Energies are electronic, with no zero-point energy unless they say so. The slab is Mo66, with its lowest 30 atoms held, in a cell of 1.11 nm² by 25 Å, with a dipole correction. Its k-mesh is 2×2 shifted for structures and 3×3 for energies, which are extrapolated from a Gaussian smearing of 0.2 eV. Each energy had a search for lower electronic states. rev-vdW-DF2's also tested for a magnet, and the other methods have spin only where it found one. Wavenumbers are with the slab held still, so by the reduced mass the stretch of a bond to one of its atoms is too low, by up to about half where that atom is much the lighter. Reactants and products are each at their lowest found, and apart, from runs that aren't among those timed here. Atoms count as bonded within 1.22 times the sum of their covalent radii plus 0.1 Å, and hollows of different stacking aren't told apart.", "search": "The learned potential PET-MAD began 18 scans and 40 guesses with the bonds half made, and refined the lowest, which it also tried at 24 other places. Another learned potential climbed from 32 copies of the lowest tops. DFT tried 4 of the lowest paths, and a lower one may exist. Moves between sites and conformers are taken to be faster than the step. One calculator jumped between all these structures, which is the likely cause of any warning on its trajectory's energy.", "known_errors": ["Against 15 barriers of small molecules on Ru, Rh, Ir and NiAl, derived from measurements (three are those of functionals that match molecular beams, one of them RPBE), the mean absolute error was 0.41 eV (46% of the mean size) in rev-vdW-DF2, 0.50 (55%) in r²SCAN+rVV10, 0.35 (39%) in optB88-vdW and 0.16 (18%) in RPBE. On average rev-vdW-DF2 put the 7 from the gas 0.56 eV (77%) too low, the 5 splittings on the surface 0.29 eV (31%) too low and the 3 recombinations 0.28 eV (22%) too high. In rev-vdW-DF2, 29 differences between them of over 0.2 eV (0.87 on average) were 58% off, and 86% had the right sign. So rev-vdW-DF2 missed our pass mark (0.2 eV and 25%, with differences under 50% off and 85% right in sign). RPBE met it. Trends between faces are barely tested. No measured case had a halogen, a precursor or a large ligand, or was on Mo or a silicide.", "A random 162 steps were searched again on PET-MAD alone, about three times as hard and from another seed. In rev-vdW-DF2 its top was over 0.1 eV lower (about 14% of a typical barrier) in 24, and that much higher in 11. Only 10 of the lower ones were converged saddles that lead to the products, and those were at most 0.5 eV lower.", "As a test of the program alone, VASP made r²SCAN+rVV10 single points on the same structures for 1099 steps of smaller fragments without spin. Its barriers differed from our DFT code's by a mean 0.004 eV (0.6% of their mean size), and by at most 0.03."], "outcome": "The top is a saddle that was converged on DFT's forces, with a negative curvature along its mode. DFT relaxations from its two sides gave the structures before and after it. Those could stop at 0.05 eV/Å, so either may be a shelf and no true minimum.", "top_above_the_reactants_eV": {"rev-vdW-DF2": 0.48, "r²SCAN+rVV10": 0.58, "optB88-vdW": 0.43, "RPBE": 0.48, "range": "0.15 eV, 30% of their mean size (0.15 eV without RPBE)"}, "reaction_energy_eV": {"rev-vdW-DF2": -2.74, "r²SCAN+rVV10": -2.96, "optB88-vdW": -2.76, "RPBE": -2.75, "range": "0.22 eV, 8% of their mean size (0.22 eV without RPBE)", "signs": "agree"}, "rates": {"about": "By transition-state theory, at kT/h over the highest in free energy of the top and the two sides, with no tunnelling, diffusion or count of equivalent paths. Where two fragments meet, a constant is per site, and is to be multiplied by both coverages. The adsorbate's atoms vibrate harmonically on a rigid slab, with imaginary modes and those under 50 cm⁻¹ raised to that, which understates the entropy of what is loosely bound.", "°C": [200, 300, 400], "forward": {"rev-vdW-DF2_zero_point_change_to_the_top_eV": -0.12, "rev-vdW-DF2_prefactor_over_the_top_at_300_°C_per_s": "1.7e+13", "log10_rate_constant_per_s": {"rev-vdW-DF2": [9.4, 10.1, 10.7], "r²SCAN+rVV10": [8.3, 9.3, 9.9], "optB88-vdW": [9.8, 10.5, 11.0], "RPBE": [9.3, 10.1, 10.6], "range": [1.5, 1.2, 1.1], "range_without_RPBE": [1.5, 1.2, 1.1]}}, "backward": {"rev-vdW-DF2_zero_point_change_to_the_top_eV": -0.02, "rev-vdW-DF2_prefactor_over_the_top_at_300_°C_per_s": "8.9e+12", "log10_rate_constant_per_s": {"rev-vdW-DF2": [-21.1, -15.2, -11.0], "r²SCAN+rVV10": [-24.6, -18.0, -13.4], "optB88-vdW": [-20.9, -15.0, -10.8], "RPBE": [-21.3, -15.3, -11.1], "range": [3.7, 3.0, 2.6], "range_without_RPBE": [3.7, 3.0, 2.6]}}}, "in_rev-vdW-DF2": {"apart": {"NH2NH*": "N to 2 Mo; N to 1 Mo", "NH2*": "N to 2 Mo", "NH*": "N to 3 Mo"}, "along_the_path": {"before": {"eV_against_the_top_on_the_structures_mesh": -0.48, "parting_N1–N3_Å": 1.46, "bonded": "N to 2 Mo; N to 1 Mo"}, "top": {"eV_against_the_top_on_the_structures_mesh": 0.0, "parting_N1–N3_Å": 1.89, "bonded": "N to 2 Mo; N to 1 Mo"}, "after": {"eV_against_the_top_on_the_structures_mesh": -2.23, "parting_N1–N3_Å": 4.63, "bonded": "N to 2 Mo; N to 3 Mo"}}, "at_the_top": {"bonds_to_the_slab_Å": {"N1–Mo(s)": [2.07, 2.09], "N3–Mo(s)": [2.18]}, "own_bonds_Å": {"N1–H2": 1.03, "N3–H4": 1.03, "N3–H5": 1.03}, "bader_charge_e": -0.81, "bader_charges_e": {"N1": -0.99, "H2": 0.36, "N3": -0.89, "H4": 0.36, "H5": 0.36}, "work_function_eV": {"clean": 4.45, "with_it": 3.92}, "d_band_centre_of_the_bonded_atoms_when_clean_eV": -0.17, "largest_move_of_a_slab_atom_Å": 0.13, "wavenumbers_cm-1": "544i 134 156 368 381 484 556 637 687 779 864 1460 3307 3329 3424", "structure_Å": "N1 0.00 0.00 1.51; H2 0.11 0.18 2.52; N3 -1.45 -1.21 1.53; H4 -2.15 -0.74 2.12; H5 -1.11 -2.05 2.00; Mo(s) 1.36 -0.68 0.08; Mo(s) -0.59 1.35 0.06; Mo(s) -1.61 -1.18 -0.65"}}, "run_times": ["a search for a fragment's poses with the learned potential PET-MAD (71 atoms): 134 s on 16 vCPUs (AMD EPYC).", "a search for a step's saddles with the learned potential PET-MAD (71 atoms): 915 s on 16 vCPUs (AMD EPYC).", "rev-vdW-DF2 search for a saddle and its ends in our DFT code, with the learned potential PET-MAD choosing the steps, 2 runs (71 atoms): 664 to 1,127 s each on 16 vCPUs (AMD EPYC).", "rev-vdW-DF2 relaxation of a slab in our DFT code (66 atoms): 29 s on 16 vCPUs (AMD EPYC).", "rev-vdW-DF2 single point on a slab in our DFT code, with a search for lower electronic states, 3 runs (66 to 71 atoms): 16 to 498 s each on 16 vCPUs (AMD EPYC).", "r²SCAN+rVV10 single point on a slab in our DFT code, with a search for lower electronic states, 2 runs (66 to 71 atoms): 117 to 202 s each on 16 vCPUs (AMD EPYC).", "optB88-vdW single point on a slab in our DFT code, with a search for lower electronic states, 2 runs (66 to 71 atoms): 36 to 62 s each on 16 vCPUs (AMD EPYC).", "RPBE single point on a slab in our DFT code, with a search for lower electronic states, 2 runs (66 to 71 atoms): 34 to 60 s each on 16 vCPUs (AMD EPYC).", "searches for saddles and their ends with a learned potential, and not DFT (71 atoms): 5 s on one shared H100.", "rev-vdW-DF2 force constants of an adsorbate by finite differences in our DFT code (71 atoms): 629 s on 16 vCPUs (AMD EPYC)."]}